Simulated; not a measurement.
{"formula": "YNi2B2C", "space_group": "I4/mmm", "property": "relaxed structure and ground state", "method": {"name": "r²SCAN+rVV10", "program": "dft", "in_general": "The crystal is relaxed with density functional theory in a plane-wave PAW code, using r²SCAN+rVV10, with spin. That is r²SCAN, a meta-GGA functional, with the nonlocal rVV10 term for dispersion forces. DFT starts from a learned potential's guess (PET-MAD or PET-OMat) where that lies near the starting structure, and from the starting structure too where the guess goes far. A few collinear magnetic orders are tried wherever a moment survives, and the relaxation keeps the starting symmetry unless such an order lowers it. All this is at 0 K, for perfectly ordered crystals, without zero-point energy, spin–orbit coupling or a Hubbard U."}, "structure": {"cell": {"a": 3.511, "c": 10.385}, "sites": [["Y", "2a", 0, 0, 0], ["Ni", "4d", 0, 0.5, 0.25], ["B", "4e", 0, 0, 0.3563], ["C", "2b", 0, 0, 0.5]], "relaxed_in": "r²SCAN+rVV10", "starting_structure": "a calculated one from the Materials Project", "before_relaxation": {"space_group": "I4/mmm", "cell": {"a": 3.549, "c": 10.373}, "sites": [["Y", "2a", 0, 0, 0], ["Ni", "4d", 0, 0.5, 0.25], ["B", "4e", 0, 0, 0.3561], ["C", "2b", 0, 0, 0.5]]}}, "values": {"volume_Å3_per_atom": 10.67, "density_g_per_cm3": 6.22, "formation_energy_eV_per_atom": -0.572, "cohesive_energy_eV_per_atom": 6.32, "band_gap_eV": 0.0, "magnetic_order": "none"}, "notes_on_the_results": {"notes": ["Relaxed YNi₂B₂C: space group I4/mmm, 6 atoms in the primitive cell, 10.67 Å³ per atom, 6.22 g/cm³", "Neighbours: Y has 4 C at 2.48 Å, 8 B at 2.90 Å, 8 Ni at 3.13 Å and 4 Y at 3.51 Å. Ni has 4 B at 2.07 Å, 4 Ni at 2.48 Å and 4 Y at 3.13 Å [NiB₄ tetrahedron, angles 106 to 116°]. B has 1 C at 1.49 Å and 4 Ni at 2.07 Å. C has 2 B at 1.49 Å (180° apart) and 4 Y at 2.48 Å.", "Formation energy: −0.572 eV per atom, from hcp Y (space group P6_3/mmc, ferromagnetic in r²SCAN+rVV10, unlike the real metal; the moments lower it by about 40 meV per atom), ferromagnetic fcc Ni (space group Fm-3m), α-rhombohedral B (space group R-3m) and graphite (space group P6_3/mmc).", "Magnetism: no moments. No lower state came from starting with parallel or opposed spins.", "Band gap (r²SCAN+rVV10): none, so it is a metal. The density of states at the Fermi level, averaged over about 0.1 eV, is 0.54 per eV per atom."]}, "run_times": {"this_calculation": ["r²SCAN+rVV10 single point, 9 runs: from 4 s (6 atoms, 512 k-points, light settings) to 27 s (6 atoms, 147 k-points, spin-polarised) on 4 vCPUs, summing to 2.7 min.", "r²SCAN+rVV10 single point, 2 runs (12 atoms, 256 k-points, spin-polarised, light settings): 15 s each on 16 vCPUs (Intel Xeon).", "r²SCAN+rVV10 relaxation (6 atoms, 576 k-points, 6 steps): 26 s on 4 vCPUs (AMD EPYC).", "r²SCAN+rVV10 single point with band energies (6 atoms, 800 k-points, bands at 278 k-points): 16 s on 4 vCPUs (Intel Xeon).", "Together these used 22 vCPU-minutes."]}}